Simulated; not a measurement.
{"formula": "Tl2TbScTe4", "space_group": "P2/m", "property": "effective masses", "method": {"name": "r²SCAN+rVV10 without spin–orbit coupling or phonons, as the bare bands' conductivity masses, averaged over each edge's carriers at 300 K", "program": "Our DFT code and BoltzTraP2 26.3.1", "known_error": "We have no test with 4f electrons in the core, and in our tests on two lead chalcogenides, of whose gaps spin–orbit coupling takes much, masses without it were about four times the measured ones or more."}, "notes": ["A carrier's mass is the harmonic mean over directions.", "The distance to the next band is the least at one k-point, among the states within 0.1 eV of the edge.", "Spin–orbit coupling on its heavy atoms can change the masses markedly.", "Real 4f levels, which are left out, can lie within the gap, and then take the place of a band edge.", "Coordinates of k are in the reciprocal axes of the conventional cell.", "The remaining notes are on the crystal's structure and ground state.", "Tb is calculated as trivalent, with its 4f electrons held in the core, so their moment and levels are left out. Its PAW file is pslibrary's, regenerated with an added f projector that was set by agreement with VASP.", "Without spin–orbit coupling, a narrow gap in r²SCAN+rVV10 of a compound of Sb, Te, Hg or Tl can be too wide as well as too narrow."], "caution": "Some of these results are doubtful; see the notes after them.", "values": {"electron_mass_mₑ": 0.84, "electron_masses_by_direction_mₑ": {"along a": 0.51, "along b": 0.64, "normal to the ab plane": 24}, "electron_density_of_states_mass_mₑ": 1.7, "effective_density_of_conduction_states_at_300_K_per_cm3": 5.7e+19, "conduction_bottom_at": "zone-boundary point k = (0.5, 0.5, 0)", "distance_to_the_next_conduction_band_eV": 0.11, "hole_mass_mₑ": 0.2, "hole_masses_by_direction_mₑ": {"normal to the ab plane": 0.14, "along a": 0.27, "along b": 0.27}, "hole_density_of_states_mass_mₑ": 0.21, "effective_density_of_valence_states_at_300_K_per_cm3": 2.4e+18, "valence_top_at": "zone-boundary point k = (0, 0, 0.5)", "distance_to_the_next_valence_band_eV": 0.92}, "structure": {"cell": {"a": 7.495, "b": 4.322, "c": 8.441, "beta": 107.15}, "sites": [["Tl", "1a", 0, 0, 0], ["Tl", "1e", 0.5, 0.5, 0], ["Tb", "1f", 0, 0.5, 0.5], ["Sc", "1g", 0.5, 0, 0.5], ["Te", "2m", 0.2484, 0, 0.7134], ["Te", "2n", 0.2748, 0.5, 0.2925]], "relaxed_in": "r²SCAN+rVV10", "starting_structure": "a calculated one from the Alexandria database"}, "ground_state": {"method": "r²SCAN+rVV10", "program": "our DFT code", "energy_above_hull_meV_per_atom": 8, "magnetic_order_without_4f_moments": "none"}, "notes_on_the_results": {"notes": ["HSE06 puts the conduction bottom near k = (0.5, 0.5, −0.17), so the electrons' masses may differ from these.", "Spin–orbit coupling, which is left out, may take much of so narrow a gap or invert it, which would make these masses false.", "The remaining notes are on the crystal's structure and ground state.", "A further run in VASP shows that spin–orbit coupling may open, close or invert a gap in the ground state."]}, "run_times": {"this_property": ["Our DFT code, r²SCAN+rVV10 single point with band energies, 6 runs (8 atoms, 96 k-points): from 7 s (bands at 262 k-points) to 30 s (bands at 63 k-points) on 16 vCPUs, summing to 94 s.", "BoltzTraP2, band interpolation and Boltzmann transport (8 atoms, 3 bands, 654 irreducible k-points): 21 s on 4 vCPUs (AMD EPYC).", "Together these used 26 vCPU-minutes."]}}